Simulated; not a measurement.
{"formula": "Ca3Pd2P4", "space_group": "C2/m", "property": "electric field gradients and quadrupole couplings", "method": {"name": "r²SCAN", "program": "dft", "known_error": "In our tests on 74 crystals, 83 quadrupole couplings of various elements lay typically 10% from the measured ones, and within 25% four times in five, though small ones can be far off."}, "notes": ["The gradients are for atoms at rest. Vzz is the tensor's principal value of largest size. A coupling is the size of eQVzz/h, for the isotope's tabulated quadrupole moment Q (Stone, IAEA, INDC(NDS)-0833, 2021). A site's number counts its element's sites in the structure's order."], "caution": "Some of these results are doubtful; see the notes after them.", "values": {"sites": {"Ca1": {"Vzz_1e21_V_per_m2": -0.82, "asymmetry": 0.92, "Vzz_axis": "at 73° to its shortest bond (to P)", "isotope": "43Ca", "quadrupole_coupling_size_MHz": 0.814, "highest_NQR_line_MHz": 0.159}, "Ca2": {"Vzz_1e21_V_per_m2": 0.91, "asymmetry": 0.78, "Vzz_axis": "along b", "isotope": "43Ca", "quadrupole_coupling_size_MHz": 0.894, "highest_NQR_line_MHz": 0.179}, "Pd": {"Vzz_1e21_V_per_m2": null}, "P1": {"Vzz_1e21_V_per_m2": 6.64, "asymmetry": 0.23}, "P2": {"Vzz_1e21_V_per_m2": 10.4, "asymmetry": 0.21}}}, "structure": {"cell": {"a": 10.723, "b": 4.12, "c": 7.989, "beta": 99.3}, "sites": [["Ca", "2a", 0, 0, 0], ["Ca", "4i", 0.3352, 0, 0.3314], ["Pd", "4i", 0.389, 0, 0.7209], ["P", "4i", 0.054, 0, 0.3919], ["P", "4i", 0.277, 0, 0.9449]], "relaxed_in": "r²SCAN", "starting_structure": "a calculated one from the Alexandria database"}, "ground_state": {"method": "r²SCAN", "program": "dft", "energy_above_hull_meV_per_atom": 10, "magnetic_order": "none"}, "notes_on_the_results": {"notes": ["In 10²¹ V/m², Vzz comes out as +13.6 (asymmetry 0.17) at Pd. That isn't given as a value, since it's what is left of large parts that cancel, on which our codes have disagreed.", "At Ca1, a coarser mesh of k-points changes the gradient by 6%.", "At P1 and P2, a coarser mesh of k-points may change the gradient by up to a quarter, or by 0.04 × 10²¹ V/m² where it is small.", "Where the asymmetry is near 1, Vzz's sign and axis say little."]}, "run_times": {"this_property": ["r²SCAN single point with electric field gradients, 2 runs (9 atoms): 13 s (1,176 k-points) and 24 s (2,400 k-points) on 16 vCPUs (AMD EPYC)."]}}